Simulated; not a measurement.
{"formula": "Ti6MnGe2", "space_group": "P-62m", "property": "relaxed structure and formation energy", "method": {"name": "r²SCAN", "program": "dft", "known_error": "On magnetic metals in our tests, it missed measured formation enthalpies by 0.08 eV per atom and volumes by 2% on average. Its competing phases and elements may have used any of our builds. Put on one zero, their energies agreed within 0.13 meV per atom in nine of ten, but about one magnetic run in fifty ended in another state."}, "notes": ["The hull is built from a list of measured and predicted phases of these elements, in the same method. Most of those were relaxed by a learned potential and then loosely by DFT, which in a few left the potential's cell as it was.", "In our tests the cohesive energies of 22 transition metals missed by 0.4 eV per atom on average, and a compound carries its elements' errors in proportion.", "The states at the Fermi level are averaged over about 0.1 eV.", "A label such as Ti1 counts that element's sites, in the structure's order.", "The formation energy is relative to ω-Ti (lower in r²SCAN than its usual form), antiferromagnetic δ-Mn (lower in r²SCAN than its usual form) and diamond Ge.", "Our list of phases has no other structure of this formula, so none was compared.", "r²SCAN can give a metal moments that are too large, or that the real one lacks, and can choose the wrong order."], "values": {"formation_energy_eV_per_atom": -0.422, "energy_above_hull_meV_per_atom": 52, "cohesive_energy_eV_per_atom": 4.77, "band_gap_eV": 0.0, "states_at_fermi_level_per_eV_per_atom": 0.77, "unenhanced_sommerfeld_coefficient_mJ_per_K2_per_mol_of_atoms": 1.82, "density_g_per_cm3": 5.64, "volume_Å3_per_atom": 15.96, "magnetic_order": "ferromagnetic", "kind_of_order_is_decided_in_this_method": true, "net_moment_μB_per_formula_unit": 2.85, "dimensions_of_bonding": 3, "is_polar": false, "nearest_neighbours_Å": {"Ti–Mn": 2.43, "Ti–Ge": 2.68}, "neighbours": {"Ti1": "4 Ge at 2.72 Å, 1 Mn at 2.84 Å and 8 Ti (2 at 2.96, 4 at 3.00 and 2 at 3.38 Å)", "Ti2": "2 Mn at 2.43 Å (88° apart), 2 Ge at 2.68 Å and 10 Ti at 2.96 to 3.38 Å", "Mn": "9 Ti (6 at 2.43 and 3 at 2.84 Å)", "Ge": "9 Ti (3 at 2.68 and 6 at 2.72 Å)"}, "shortest_distances_of_other_pairs_Å": {"Mn–Mn": 3.38, "Ge–Ge": 3.38}, "lowest_mixture_of_other_formulas": [{"formula": "Ti2Ge", "space_group": "P-62m", "share_of_atoms": 0.667, "formation_energy_eV_per_atom": -0.67, "structure_is_from": "Alexandria"}, {"formula": "TiMn", "space_group": "Pm-3m", "share_of_atoms": 0.222, "formation_energy_eV_per_atom": -0.124, "structure_is_by_analogy": true}, {"formula": "Ti", "share_of_atoms": 0.111}], "energy_above_that_mixture_meV_per_atom": 52}, "structure": {"cell": {"a": 7.008, "c": 3.377}, "sites": [["Ti", "3f", 0.405, 0, 0], ["Ti", "3g", 0.7511, 0, 0.5], ["Mn", "1a", 0, 0, 0], ["Ge", "2d", "1/3", "2/3", 0.5]], "relaxed_in": "r²SCAN", "before_relaxation": {"source": "a guess, made by putting other elements into a known structure and scaling its cell", "space_group": "P-62m", "cell": {"a": 7.323, "c": 3.137}, "sites": [["Ti", "3f", 0.3723, 0, 0], ["Ti", "3g", 0.7607, 0, 0.5], ["Mn", "1a", 0, 0, 0], ["Ge", "2d", "1/3", "2/3", 0.5]]}}, "notes_on_the_results": {"notes": ["DFT reaches this structure both by itself and after a learned potential has taken the relaxation's first steps. No distortion of lower symmetry was looked for, except any that an order of spins or orbitals brings, so the crystal may be unstable against one."]}, "run_times": {"relaxation_and_ground_state": ["The learned potential PET-OMat, first guess at the structure, which DFT may not use (9 atoms): 10 s on 4 vCPUs (AMD EPYC).", "r²SCAN single point, 26 runs (9 atoms): from 15 s (432 k-points, light settings) to 52 s (648 k-points, spin-polarised, light settings) on 4 vCPUs (AMD EPYC), summing to 13 min.", "r²SCAN single point, 29 runs (spin-polarised): from 16 s (18 atoms, 6×6×6 k-mesh, light settings) to 3.2 min (36 atoms, 192 k-points, light settings) on 16 vCPUs (AMD EPYC), summing to 29 min.", "r²SCAN relaxation, 9 runs (spin-polarised): from 10 s (9 atoms, 297 k-points, 2 steps) to 2.3 min (18 atoms, 135 k-points, 11 steps) on 16 vCPUs (AMD EPYC), summing to 9.6 min.", "r²SCAN relaxation, 2 runs (9 atoms): 21 s (144 k-points, 5 steps) and 26 s (324 k-points, 6 steps) on 4 vCPUs (AMD EPYC).", "r²SCAN single point, 2 runs (9 atoms, spin-polarised, light settings): 97 s (432 k-points) and 1.8 min (324 k-points) on 4 vCPUs (AMD EPYC).", "r²SCAN single point with band energies (9 atoms, 720 k-points, bands at 158 k-points, spin-polarised): 25 s on 16 vCPUs (AMD EPYC).", "Together these used 12 vCPU-hours."]}}